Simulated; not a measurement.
{"formula": "ScZrAu2Ga2", "space_group": "P-6m2", "property": "electric field gradients and quadrupole couplings", "method": {"name": "r²SCAN", "program": "dft", "known_error": "These runs use's own PAW data, which differ from the ground state's."}, "notes": ["The gradients are for atoms at rest. Vzz is the tensor's principal value of largest size. A coupling is the size of eQVzz/h, for the isotope's tabulated quadrupole moment Q (Stone, IAEA, INDC(NDS)-0833, 2021).", "Spin–orbit coupling is left out, which can move the gradients at and beside Au. In our tests it moved some heavy elements' by next to nothing, and Bi's in Bi₂Se₃ by over half."], "caution": "Some of these results are doubtful; see the notes after them.", "values": {"sites": {"Sc": {"Vzz_1e21_V_per_m2": -2.3, "asymmetry": 0.0, "isotope": "45Sc", "quadrupole_coupling_size_MHz": 12.2, "highest_NQR_line_MHz": 2.62}, "Zr": {"Vzz_1e21_V_per_m2": -2.22, "asymmetry": 0.0, "isotope": "91Zr", "quadrupole_coupling_size_MHz": 9.45, "highest_NQR_line_MHz": 2.83}, "Au": {"Vzz_1e21_V_per_m2": 19.5, "asymmetry": 0.0, "Vzz_axis": "along c", "isotope": "197Au", "quadrupole_coupling_size_MHz": 258, "highest_NQR_line_MHz": 129}, "Ga": {"Vzz_1e21_V_per_m2": 7.8, "asymmetry": 0.0, "isotope": "69Ga", "quadrupole_coupling_size_MHz": 32.3, "highest_NQR_line_MHz": 16.1}}}, "structure": {"cell": {"a": 4.368, "c": 6.674}, "sites": [["Sc", "1a", 0, 0, 0], ["Zr", "1b", 0, 0, 0.5], ["Au", "2h", "1/3", "2/3", 0.2239], ["Ga", "2i", "2/3", "1/3", 0.2874]], "relaxed_in": "r²SCAN", "starting_structure": "a calculated one from the Open Quantum Materials Database"}, "ground_state": {"method": "r²SCAN", "program": "dft", "energy_above_hull_meV_per_atom": 22, "magnetic_order": "none"}, "notes_on_the_results": {"notes": ["By Löwdin's projections in the DFT code, Au's d orbitals hold 9.53 electrons, and dxy + dx²−y² − (dxz + dyz)/2 − dz² is −0.09, with z along the axis of Vzz. These counts move charge from anions to cations, so they compare only between sites with like neighbours, and to about 0.03 electron. A positive imbalance makes Vzz more positive, but uneven p orbitals, which aren't counted, often outweigh it.", "The gradient at Au is less sure than the known error says. Those of linear gold(I) were 11 to 38% too small, and those of square-planar gold(III) up to 1.9 mm/s off, most of all where the measured one is near zero.", "At Sc, Zr and Ga, a coarser mesh of k-points may change the gradient by up to a quarter, or by 0.04 × 10²¹ V/m² where it is small."]}, "run_times": {"this_property": ["r²SCAN single point with electric field gradients (6 atoms, 4,332 k-points): 44 s on 4 vCPUs (Intel Xeon).", "r²SCAN single point with electric field gradients on a coarser k-mesh as a check (6 atoms, 2,250 k-points): 37 s on 4 vCPUs (Intel Xeon).", "r²SCAN single point (6 atoms, 968 k-points): 25 s on 4 vCPUs (AMD EPYC).", "Together these used 7.1 vCPU-minutes."]}}